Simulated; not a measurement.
{"formula": "PbB4O7", "space_group": "Pmn2_1", "property": "relaxed structure and ground state", "method": {"name": "r²SCAN", "program": "VASP 6.6.1", "in_general": "The crystal is relaxed with density functional theory in VASP, a plane-wave PAW code, using r²SCAN, a meta-GGA functional, with spin. DFT starts from a learned potential's guess (PET-MAD or PET-OMat) where that lies near the starting structure, and from the starting structure too where the guess goes far. A few collinear magnetic orders are tried wherever a moment survives, and the relaxation keeps the starting symmetry unless such an order lowers it. All this is at 0 K, for perfectly ordered crystals, without zero-point energy, spin–orbit coupling, a Hubbard U or long-range dispersion forces. VASP gives the energies, forces and stresses, and our own optimiser moves the atoms and the cell, with the stress corrected for the finite cutoff.", "caveats": ["Spin–orbit coupling, which is left out, may narrow this gap. In our tests on 186 insulators with lead, pooled over methods from PBE and r²SCAN to hybrids and G₀W₀, it took 0.3 eV off the gap in the median, and up to 1.4."]}, "structure": {"cell": {"a": 10.854, "b": 4.461, "c": 4.25}, "sites": [["Pb", "2a", 0, 0.1959, 0], ["B", "4b", 0.122, 0.6737, 0.4941], ["B", "4b", 0.2485, 0.8229, 0.9664], ["O", "2a", 0, 0.764, 0.3868], ["O", "4b", 0.1367, 0.73, 0.8259], ["O", "4b", 0.1444, 0.3606, 0.4204], ["O", "4b", 0.2196, 0.8718, 0.3212]], "relaxed_in": "r²SCAN", "starting_structure": "a measured one from the Crystallography Open Database", "before_relaxation": {"space_group": "Pmn2_1", "cell": {"a": 10.86, "b": 4.463, "c": 4.251}, "sites": [["Pb", "2a", 0, 0.1984, 0], ["B", "4b", 0.1224, 0.675, 0.4932], ["B", "4b", 0.2479, 0.82, 0.9652], ["O", "2a", 0, 0.765, 0.3842], ["O", "4b", 0.1361, 0.73, 0.8252], ["O", "4b", 0.1448, 0.362, 0.4182], ["O", "4b", 0.2195, 0.872, 0.3182]]}}, "values": {"volume_Å3_per_atom": 8.58, "density_g_per_cm3": 5.85, "formation_energy_eV_per_atom": -2.409, "cohesive_energy_eV_per_atom": 6.33, "band_gap_eV": 4.8, "least_direct_gap_eV": 5.47, "magnetic_order": "none"}, "measured": ["Measured at 293 K: a = 10.860 Å, b = 4.463 Å and c = 4.251 Å (Corker and Glazer, Acta Crystallographica B, 1996; COD 2101476). The relaxed volume is 0.1% smaller. In the measured cell, the relaxed fractional coordinates put every atom within 0.02 Å of its measured place."], "notes_on_the_results": {"notes": ["Relaxed PbB₄O₇: space group Pmn2_1, 24 atoms in the primitive cell, 8.58 Å³ per atom, 5.85 g/cm³", "Neighbours: Pb has 14 O at 2.49 to 3.15 Å [1 more O at 3.24 Å]. B1 and B2 have 4 O at 1.41 to 1.56 Å. O1 has 2 B at 1.46 Å (131° apart) and 1 Pb at 2.53 Å. O2 has 2 B at 1.41 and 1.44 Å (124° apart) and 2 Pb at 2.66 and 2.90 Å. O3 has 2 B at 1.43 and 1.45 Å (131° apart) and 2 Pb at 2.49 and 3.01 Å. O4 has 3 B (1 at 1.53 and 2 at 1.56 Å). The shortest Pb–B distance is 3.17 Å.", "Formation energy: −2.409 eV per atom, from fcc Pb (space group Fm-3m), α-rhombohedral B (space group R-3m) and O₂ molecules.", "Cohesive energy: 6.33 eV per atom, from free atoms. The elements' own are Pb 2.81, B 6.16, O 2.81. These all leave out spin–orbit coupling, which usually lowers a free atom's energy more than a bound one's, and so would probably lower the crystal's cohesive energy by up to about 0.12 eV per atom.", "Magnetism: no moments survive from a start with parallel spins.", "Band gap (r²SCAN): 4.80 eV, indirect, from the zone-boundary point k = (0, 0.5, 0) to Γ. The least direct gap is 5.47 eV, at Γ. Spin–orbit coupling, which is left out, may narrow this gap. In our tests on 186 insulators with lead, pooled over methods from PBE and r²SCAN to hybrids and G₀W₀, it took 0.3 eV off the gap in the median, and up to 1.4. Here k is in the reciprocal axes of the conventional cell."]}, "run_times": {"this_calculation": ["VASP, r²SCAN single point, 2 runs (24 atoms): 3.4 min (24 k-points, spin-polarised, light settings) and 4.3 min (100 k-points) on 4 vCPUs (AMD EPYC).", "The learned potential PET-OMat, finite-difference Hessian to precondition DFT's relaxation (24 atoms): 12 s on 4 vCPUs (AMD EPYC).", "VASP, r²SCAN relaxation (24 atoms, 24 k-points, 2 steps): 4.2 min on 4 vCPUs (AMD EPYC).", "VASP, r²SCAN single point with band energies (24 atoms, 60 k-points, bands at 95 k-points): 4.6 min on 16 vCPUs (AMD EPYC).", "Together these used 2.0 vCPU-hours."]}}